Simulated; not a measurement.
{"formula": "Rb2K2IrO4", "space_group": "C2/m", "property": "refractive index and optical absorption", "method": {"name": "r²SCAN by independent particles, moved to HSE06's gap, without excitons, local fields, phonons or spin–orbit coupling", "program": "dft", "known_error": "We have no test on magnets, and in our tests on 54 other crystals with direct gaps over 1.2 eV, it missed the refractive index measured below the gap by 3% on average."}, "notes": ["Spin–orbit coupling, which is left out, may change the gap and this spectrum.", "The onsets share the error of HSE06's gap. In our one test on a magnet of a 4d or 5d metal HSE06's gap was about 2 eV wider than the measured one, and in 44 magnetic insulators of 3d metals it missed by 0.7 eV on average.", "The remaining notes are on the crystal's structure and ground state.", "The magnetic orders were compared without spin–orbit coupling, which is strong on Ir, and can change which is lowest.", "r²SCAN can choose the wrong magnetic order, or give one to a crystal that really has none."], "caution": "Some of these results are doubtful; see the notes after them.", "structure": {"cell": {"a": 9.17, "b": 6.386, "c": 6.433, "beta": 104.08}, "sites": [["Rb", "4i", 0.1908, 0, 0.5871], ["K", "4i", 0.3736, 0, 0.1233], ["Ir", "2a", 0, 0, 0], ["O", "8j", 0.103, 0.2116, 0.1914]], "relaxed_in": "r²SCAN", "starting_structure": "a calculated one from the Open Quantum Materials Database"}, "values": {"refractive_index_at_long_wavelengths": 1.86, "electronic_permittivity": 3.44, "refractive_index_at_589_nm": 1.94, "refractive_index_at_589_nm_by_polarisation": {"at 27° from a": 1.7, "at 22° from b": 2.04, "at 46° from c": 2.05}, "birefringence_at_long_wavelengths": 0.279, "birefringence_at_589_nm": 0.35, "abbe_number": null, "onset_of_direct_absorption_at_1_per_μm_eV": 2.42, "onset_above_band_gap_eV": 0.08, "onset_of_direct_absorption_at_10_per_μm_eV": 4.03, "direct_absorption_at_589_nm_per_μm": 0, "efficiency_of_an_ideal_solar_cell_0.5_μm_thick_by_direct_absorption_percent": 5.7}, "ground_state": {"method": "r²SCAN", "program": "dft", "energy_above_hull_meV_per_atom": 7, "magnetic_order": "antiferromagnetic"}, "notes_on_the_results": {"notes": ["Every transition is moved up by 1.32 eV, which makes the least direct gap 2.41 eV, as in HSE06. The band gap in HSE06 is 2.34 eV, and without phonons nothing is absorbed between the two.", "The transition across r²SCAN's least direct gap is forbidden or nearly so: its Kane energy 2|p|²/m is under 0.01 eV. No transition at that point up to 3.0 eV higher has a mean Kane energy of 1 eV.", "Some polarisation reaches 1 per μm at 2.41 eV, and each has done so by 2.98 eV. But they don't all reach it at once until 4.07 eV.", "Up to 9 eV, the mean ε₂, smoothed by 0.1 eV, has 6 peaks, of which the lowest in energy and the most prominent are 0.33 at 3.0 eV, 5.9 at 4.2 eV, 4.7 at 4.7 eV and 4.1 at 5.1 eV.", "The mean index rises by 0.0317 from 656 to 486 nm, for an Abbe number of 29.6, which doesn't count, since the crystal absorbs at or near those wavelengths.", "Sunlight (AM1.5G) offers 8.4 mA/cm² above the band gap of 2.34 eV, of which a film 500 nm thick on a mirror, with no reflection at its front, absorbs 3.1 by direct transitions. With only the radiative loss of a perfect absorber with that gap, a film's efficiency would be 5.7%. That is as uncertain as the absorption near the edge.", "The shift exceeds the gap that it corrects, so the strength of the absorption near the edge is uncertain. Where that absorption is strong, the index is uncertain too, even at long wavelengths. In a magnet one shift for all transitions is crude, and those within an ion's own shell, which colour many such crystals, are missing. If p, d or f levels of Ir form a band edge, spin–orbit coupling mixes them, which can brighten a weak or forbidden transition, though not one that parity forbids, and can shrink the spread between polarisations.", "The remaining notes are on the crystal's structure and ground state.", "The crystal lies 7 meV per atom above another structure of this formula, one from OQMD in space group C2/m too but with its atoms arranged differently.", "Without a U, the gap in r²SCAN of a compound with moments on an open d shell can be several times too narrow."]}, "run_times": {"this_property": ["HSE06 single point with band energies (18 atoms, 24 k-points, bands at 6 k-points, spin-polarised): 96 s on 16 vCPUs (Intel Xeon).", "r²SCAN single point with independent-particle optics (18 atoms, 120 k-points, 158 bands, k·p interpolation between the k-points, spin-polarised): 1.9 min on 16 vCPUs (Intel Xeon).", "r²SCAN single point with independent-particle optics (18 atoms, 120 k-points, 1 k-point for the optics, 36 empty bands, spin-polarised): 82 s on 16 vCPUs (Intel Xeon).", "Together these used 78 vCPU-minutes."]}}